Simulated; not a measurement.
{"formula": "Lu3Ru2Ge3", "space_group": "Cmcm", "property": "optical response and colour of a metal", "method": {"name": "r²SCAN", "program": "dft", "known_error": "In our tests on 21 metals, its reflectance near 633 nm missed the measured one by 4 percentage points in the median, but by 19 to 28 in copper, TiN and AuAl₂, and in an earlier test by 38 in VN."}, "notes": ["The spectrum is that of independent particles, without local fields or spin–orbit coupling. The free electrons' damping isn't calculated, but taken as 0.1 eV. The transitions between bands are smeared by 0.1 eV, and their lifetimes, which would smooth peaks and dips, are left out.", "A reflectance is a flat surface's at normal incidence, and the colour is that of its mirror reflection in daylight. They and ε are means over polarisations. The film is free-standing and has that mean ε, and the sunlight is AM1.5G. The sphere is far smaller than the wavelength, and a value for a range is a mean over photon energy.", "The lowest plasmon is taken as the first energy at which ε₁ rises through zero with an ε₂ under 2, or under 5 if that zero is sharp. The strongest peak of energy loss can lie far higher. Over 8 eV ε₁ often grazes zero, so the plasmon can be many eV wide, and another zero could have counted. Its energy hasn't been tested against measurement."], "values": {"unscreened_plasma_energy_of_free_electrons_eV": 2.31, "least_unscreened_plasma_energy_over_polarisations_eV": 1.74, "polarisation_of_plasmon_and_onset": "along a", "lowest_plasmon_eV": 17.4, "interband_onset_eV": null, "reflectance_percent": {"450 nm": 44, "550 nm": 43, "633 nm": 46, "650 nm": 47}, "permittivity_at_633_nm": {"ε1": 3.3, "ε2": 16}, "interband_ε2": {"0.5 eV": 20, "0.75 eV": 21, "1 eV": 33, "1.25 eV": 28, "1.5 eV": 24, "2 eV": 15, "3 eV": 14, "5 eV": 8.1}, "colour_CIELAB": {"L*": 72, "a*": 2, "b*": 0, "C*": 2}, "sunlight_absorbed_by_an_opaque_piece_percent": 50, "daylight_through_a_10_nm_film_percent": 31, "width_of_hyperbolic_range_eV": 0.0, "absorption_of_a_small_sphere_in_water_um2_per_um3": {"400 to 700 nm": 14, "700 to 1350 nm": 5.0}, "mean_interband_ε2_from_800_to_2500_nm": 25}, "structure": {"cell": {"a": 4.2, "b": 10.581, "c": 13.638}, "sites": [["Lu", "4c", 0, 0.1482, 0.25], ["Lu", "8f", 0, 0.4223, 0.113], ["Ru", "8f", 0, 0.2873, 0.583], ["Ge", "4c", 0, 0.8398, 0.25], ["Ge", "8f", 0, 0.1143, 0.0408]], "relaxed_in": "r²SCAN", "starting_structure": "a calculated one from the Materials Project"}, "ground_state": {"method": "r²SCAN", "program": "dft", "energy_above_hull_meV_per_atom": 0, "magnetic_order": "none"}, "notes_on_the_results": {"notes": ["The free electrons' plasma energy is 2.31 eV (3.0 along a, 2.0 along b and 1.7 along c). The plasmon is given for light polarised along a, where the crystal conducts best. That polarisation's ε₁ first rises through zero at 0.46 eV, but with an ε₂ of 32 that is too damped to count as a plasmon. The lowest zero that is sharp, or has little loss, is the plasmon at 17.40 eV.", "Up to 8 eV, the mean ε₂ of the transitions between bands has a local peak of 34 at 1.0 eV. For light polarised along a, the ε₂ of the transitions between bands is already over 1 at 0.3 eV, the lowest energy that is looked at, so no onset is given. A clear window, in which it stays under 1 just above the plasmon, is looked for only where the plasmon lies under 5 eV.", "At 633 nm, depending on the polarisation, it reflects 49% along a, 40% along b and 49% along c, a contrast of 9 points.", "The absorption of a small sphere of it in water has no strong, clear peak between 0.5 and 5 eV, but rises to 45 μm² per μm³ by 5 eV. The sphere's plasmon needs ε₁ near −3.5 and a small ε₂.", "From 6.49 eV to 7.62 eV, ε₁ is negative for one polarisation and positive for another, and that is the widest of several such stretches. But to count as hyperbolic it has to be larger in size than ε₂ in both, and no such range is 0.05 eV wide. Within that stretch it comes nearest at 7.36 eV, where ε is −1.9 + 7.5i along a, 0.34 + 7.3i along b and 0.77 + 6.8i along c."]}, "run_times": {"this_property": ["r²SCAN single point with independent-particle optics (16 atoms, 192 k-points, 288 bands, k·p interpolation between the k-points): 6.0 min on 4 vCPUs (AMD EPYC)."]}}